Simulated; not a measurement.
{"formula": "Sc2Se2S", "space_group": "C2/m", "property": "quasiparticle band gap", "method": {"name": "G₀W₀ from r²SCAN, without phonons or spin–orbit coupling, but for the values that name the coupling", "program": "dft", "known_error": "In our tests on 44 semiconductors without heavy atoms, none an oxide, G₀W₀ from r²SCAN missed the measured band gap by 0.15 eV on average, and was more often too wide."}, "notes": ["For the gap with spin–orbit coupling, each band edge is moved as the coupling moves it in r²SCAN.", "Excitons absorb light below this gap: by some tens of meV in a covalent semiconductor, by up to several tenths of an eV in an oxide, and by 1 to 4 eV where molecular ions or separate groups, such as NO₂⁻ or VO₄³⁻, hold them.", "The DFT code gives the quasiparticle levels, and our own scripts extrapolate them in plane waves and k-points and interpolate them onto a denser mesh of k-points.", "Coordinates of k are in the reciprocal axes of the conventional cell."], "caution": "Some of these results are doubtful; see the notes after them.", "values": {"band_gap_eV": 2.06, "gap_type": "indirect", "valence_top_at": "Γ", "conduction_bottom_at": "zone-boundary point k = (0, 1, 0)", "least_direct_gap_eV": 2.85, "least_direct_gap_at": "zone-boundary point k = (0.5, 0.5, −0.5)", "numerical_error_eV": 0.06, "quasiparticle_weight_at_valence_top": 0.76, "quasiparticle_weight_at_conduction_bottom": 0.75, "gap_between_the_same_states_in_r²SCAN_eV": 1.04, "gap_between_the_same_states_with_bare_exchange_eV": 8.5, "band_gap_with_spin_orbit_eV": 1.96, "least_direct_gap_with_spin_orbit_eV": 2.82}, "structure": {"cell": {"a": 6.524, "b": 11.458, "c": 6.487, "beta": 107.19}, "sites": [["Sc", "2a", 0, 0, 0], ["Sc", "2d", 0, 0.5, 0.5], ["Sc", "4g", 0, 0.3376, 0], ["Se", "8j", 0.2422, 0.164, 0.252], ["S", "4i", 0.2746, 0, 0.7685]], "relaxed_in": "r²SCAN", "starting_structure": "a calculated one, made by putting other elements into a structure from the Materials Project or the Crystallography Open Database and relaxing it with the learned potential PET-OMat"}, "ground_state": {"method": "r²SCAN", "program": "dft", "energy_above_hull_meV_per_atom": 8, "band_gap_eV": 1.01, "magnetic_order": "none"}, "notes_on_the_results": {"notes": ["In r²SCAN the conduction-band bottom is at the zone-boundary point k = (0.5, 0.5, −0.5), where G₀W₀'s band is too near its own bottom to tell which is lower.", "On 64 k-points, with the screening and the empty bands cut off at 100 eV, G₀W₀'s gap is an unconverged 1.96 eV. Extrapolating the mesh, from 27 and 64 points, changes that by 0.00 eV. Extrapolating the basis, by runs with harder PAW files and cutoffs of up to 260 eV on a coarser mesh, and by a remainder that is fitted to higher cutoffs in small cells, changes it by +0.10 eV. The numerical error is about ±0.06 eV, mostly from the basis."]}, "run_times": {"this_property": ["G₀W₀@r²SCAN quasiparticle energies with their ground state, 2 runs (10 atoms): 15 s (3×3×3 k-mesh, 586 bands, 100 eV screening cutoff) and 40 s (4 k-points, 2,265 bands, 260 eV screening cutoff) on 16 vCPUs (AMD EPYC).", "G₀W₀@r²SCAN quasiparticle energies with their ground state (10 atoms, 4×4×4 k-mesh, 586 bands, 100 eV screening cutoff): 30 s on 60 vCPUs (Intel Xeon).", "G₀W₀@r²SCAN quasiparticle energies with their ground state, 3 runs (10 atoms, 4 k-points): from 12 s (586 bands, 100 eV screening cutoff) to 38 s (1,175 bands, 165 eV screening cutoff) on 4 vCPUs (Intel Xeon), summing to 68 s.", "r²SCAN single point with band energies (10 atoms, 36 k-points, bands at 24 k-points): 9 s on 4 vCPUs (AMD EPYC).", "r²SCAN+SOC single point with band energies (10 atoms, 36 k-points, with a search for the band edges over many further k-points): 16 s on 16 vCPUs (AMD EPYC).", "Together these used 54 vCPU-minutes."]}}